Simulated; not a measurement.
{"material": "Si₀.₄₀₆₂₅Ge₀.₅₉₃₇₅/Si₀.₉₆₈₇₅Ge₀.₀₃₁₂₅ on Si₀.₂₅Ge₀.₇₅(001)", "family": "junctions of silicon, germanium and tin", "design": {"substrate": "Si0.25Ge0.75", "face": "001", "first": "Si0.40625Ge0.59375", "second": "Si0.96875Ge0.03125"}, "junction": "Si₀.₄₀₆₂₅Ge₀.₅₉₃₇₅/Si₀.₉₆₈₇₅Ge₀.₀₃₁₂₅ on Si₀.₂₅Ge₀.₇₅(001)", "substrate": "Si0.25Ge0.75", "face": "001", "method": "VASP. Each layer is strained to the substrate's lattice and relaxed in r²SCAN+rVV10. Its band edges are HSE06's, plus the shift that spin–orbit coupling gives the valence edge in r²SCAN. A superlattice of the two, relaxed in r²SCAN, lines them up. An alloy's conduction edge is the centre of its lowest unfolded valley. Its valence edge comes from the centre of its cell's three top levels, split again by the standard three-band formula, with its parents' calculated splitting under this strain and the cell's own strength of spin–orbit coupling.", "check_against_measurements": {"summary": "Against 19 measured junctions on (001), the barrier for holes missed by 0.10 eV on average, which passed narrowly. Most were measured by only one laboratory each, 17 have pure silicon as one side, and only three differ in tin, by up to 10%. The four barriers for electrons all join silicon to alloys with at most 35% germanium, so those in germanium-rich or tin alloys are unchecked, as are junctions of germanium with its tin alloys, the (110) face and the gaps.", "properties": {"barrier for holes": {"bar": "met", "least_change_taken_as_resolved": "0.2 eV"}, "barrier for electrons": {"bar": "missed, with only four measured junctions against the six needed, though those were 0.05 eV off on average", "least_change_taken_as_resolved": "0.2 eV"}}}, "limits": "The atoms are at rest and the interfaces abrupt. Each layer is taken as coherent and uniform, whether or not it could be grown so. This method's gaps are mostly too small, by up to about 0.3 eV in cubic III–V compounds, 0.5 in cubic II–VI ones and 0.9 in ZnO, so it can close a narrow gap that is really open. Against the centre of the top levels in cells of 256 atoms, in r²SCAN without spin–orbit coupling, an alloy's valence edge was mostly within 0.04 eV, but up to 0.12 too low in alloys of very unlike anions, whose highest, partly localised level lay up to 0.18 above it. The small cell also mixes the valleys, so the conduction edge can lie 0.3 eV above the cell's lowest level, and is then uncertain by about 0.1.", "definition": "A barrier is the step in energy that a carrier meets in passing from the first layer into the second, as the mean of the superlattice's two interfaces. For electrons it is the second layer's conduction edge less the first's, and for holes the first layer's valence edge less the second's.", "barriers_eV": {"HSE06": {"electrons": -0.505, "holes": 0.232}, "HSE06 with spin–orbit coupling": {"electrons": -0.505, "holes": 0.275}}, "alignment_as_calculated": "of type II, with electrons in the second layer and holes in the first, whose edges lie 0.35 eV apart", "first_layer": {"material": "Si0.40625Ge0.59375", "cell": "one special quasirandom structure of 32 atoms", "unstrained_a_by_Vegards_law_A": 5.561, "mean_strain_in_plane_percent": 0.63, "strain_along_growth_axis_percent": -0.69, "mean_tensile_stress_in_plane_GPa": 1.2, "mean_bond_lengths_A": {"Ge–Ge": 2.446, "Si–Ge": 2.403, "Si–Si": 2.372}, "band_gap_eV": {"HSE06": 0.904, "HSE06 with spin–orbit coupling": 0.86}, "HSE06_valleys_above_conduction_edge_eV": {"Δ": [0.15, 0.15, 0.0], "X": [0.28, 0.26, 0.12], "L": [0.35, 0.35, 0.36, 0.35], "Γ": [1.17]}, "splitting_of_top_two_valence_bands_from_its_parents_under_this_strain_eV": 0.061, "small_cells_own_highest_level_above_the_valence_edge_eV": -0.001, "structure_before_relaxing": {"cell_A": [[7.914, 0.0, 0.0], [0.0, 7.914, 0.0], [0.0, 0.0, 11.057]], "symbols": ["Si", "Si", "Ge", "Ge", "Ge", "Si", "Si", "Ge", "Ge", "Ge", "Ge", "Ge", "Ge", "Si", "Ge", "Ge", "Si", "Ge", "Si", "Ge", "Ge", "Si", "Ge", "Si", "Si", "Ge", "Ge", "Si", "Ge", "Ge", "Si", "Si"], "positions_A": [[0.0, 0.0, 0.691], [1.978, 0.0, 2.073], [1.978, 1.978, 3.455], [0.0, 1.978, 4.837], [0.0, 0.0, 6.219], [1.978, 0.0, 7.601], [1.978, 1.978, 8.983], [0.0, 1.978, 10.366], [0.0, 3.957, 0.691], [1.978, 3.957, 2.073], [1.978, 5.935, 3.455], [0.0, 5.935, 4.837], [0.0, 3.957, 6.219], [1.978, 3.957, 7.601], [1.978, 5.935, 8.983], [0.0, 5.935, 10.366], [3.957, 0.0, 0.691], [5.935, 0.0, 2.073], [5.935, 1.978, 3.455], [3.957, 1.978, 4.837], [3.957, 0.0, 6.219], [5.935, 0.0, 7.601], [5.935, 1.978, 8.983], [3.957, 1.978, 10.366], [3.957, 3.957, 0.691], [5.935, 3.957, 2.073], [5.935, 5.935, 3.455], [3.957, 5.935, 4.837], [3.957, 3.957, 6.219], [5.935, 3.957, 7.601], [5.935, 5.935, 8.983], [3.957, 5.935, 10.366]]}, "structure_after_relaxing": {"cell_A": [[7.914, 0.0, 0.0], [0.0, 7.914, 0.0], [0.0, 0.0, 11.045]], "symbols": ["Si", "Si", "Ge", "Ge", "Ge", "Si", "Si", "Ge", "Ge", "Ge", "Ge", "Ge", "Ge", "Si", "Ge", "Ge", "Si", "Ge", "Si", "Ge", "Ge", "Si", "Ge", "Si", "Si", "Ge", "Ge", "Si", "Ge", "Ge", "Si", "Si"], "positions_A": [[0.025, -0.0, 0.704], [1.99, -0.007, 2.016], [1.986, 1.945, 3.412], [-0.023, 1.969, 4.816], [-0.004, 0.004, 6.277], [1.995, 0.024, 7.62], [2.015, 1.974, 8.964], [0.035, 1.944, 10.342], [-0.005, 3.957, 0.678], [2.015, 3.966, 2.038], [2.013, 5.972, 3.434], [0.014, 5.944, 4.842], [0.027, 3.951, 6.246], [1.991, 3.932, 7.624], [2.008, 5.939, 8.968], [-0.023, 5.97, 10.348], [3.932, 0.004, 0.658], [5.925, 0.026, 2.038], [5.927, 1.973, 3.439], [3.98, 1.965, 4.821], [3.96, -0.025, 6.24], [5.918, -0.028, 7.627], [5.901, 1.945, 8.992], [3.925, 1.972, 10.364], [3.96, 3.954, 0.633], [5.896, 3.93, 2.061], [5.904, 5.94, 3.464], [3.946, 5.947, 4.843], [3.93, 3.978, 6.21], [5.923, 3.987, 7.631], [5.905, 5.969, 8.998], [3.976, 5.944, 10.369]]}}, "second_layer": {"material": "Si0.96875Ge0.03125", "cell": "one special quasirandom structure of 32 atoms", "unstrained_a_by_Vegards_law_A": 5.439, "mean_strain_in_plane_percent": 2.89, "strain_along_growth_axis_percent": -2.27, "mean_tensile_stress_in_plane_GPa": 4.9, "mean_bond_lengths_A": {"Si–Ge": 2.415, "Si–Si": 2.381}, "band_gap_eV": {"HSE06": 0.63, "HSE06 with spin–orbit coupling": 0.629}, "HSE06_valleys_above_conduction_edge_eV": {"Δ": [0.47, 0.47, 0.0], "X": [0.59, 0.59, 0.18], "L": [1.09, 1.09, 1.09, 1.09], "Γ": [2.29]}, "splitting_of_top_two_valence_bands_from_its_parents_under_this_strain_eV": 0.347, "small_cells_own_highest_level_above_the_valence_edge_eV": -0.004, "structure_before_relaxing": {"cell_A": [[7.914, 0.0, 0.0], [0.0, 7.914, 0.0], [0.0, 0.0, 10.591]], "symbols": ["Si", "Si", "Si", "Si", "Si", "Si", "Si", "Si", "Si", "Si", "Si", "Si", "Si", "Si", "Si", "Si", "Si", "Si", "Si", "Si", "Si", "Si", "Si", "Si", "Si", "Si", "Si", "Si", "Si", "Ge", "Si", "Si"], "positions_A": [[0.0, 0.0, 0.662], [1.978, 0.0, 1.986], [1.978, 1.978, 3.31], [0.0, 1.978, 4.634], [0.0, 0.0, 5.957], [1.978, 0.0, 7.281], [1.978, 1.978, 8.605], [0.0, 1.978, 9.929], [0.0, 3.957, 0.662], [1.978, 3.957, 1.986], [1.978, 5.935, 3.31], [0.0, 5.935, 4.634], [0.0, 3.957, 5.957], [1.978, 3.957, 7.281], [1.978, 5.935, 8.605], [0.0, 5.935, 9.929], [3.957, 0.0, 0.662], [5.935, 0.0, 1.986], [5.935, 1.978, 3.31], [3.957, 1.978, 4.634], [3.957, 0.0, 5.957], [5.935, 0.0, 7.281], [5.935, 1.978, 8.605], [3.957, 1.978, 9.929], [3.957, 3.957, 0.662], [5.935, 3.957, 1.986], [5.935, 5.935, 3.31], [3.957, 5.935, 4.634], [3.957, 3.957, 5.957], [5.935, 3.957, 7.281], [5.935, 5.935, 8.605], [3.957, 5.935, 9.929]]}, "structure_after_relaxing": {"cell_A": [[7.914, 0.0, 0.0], [0.0, 7.914, 0.0], [0.0, 0.0, 10.631]], "symbols": ["Si", "Si", "Si", "Si", "Si", "Si", "Si", "Si", "Si", "Si", "Si", "Si", "Si", "Si", "Si", "Si", "Si", "Si", "Si", "Si", "Si", "Si", "Si", "Si", "Si", "Si", "Si", "Si", "Si", "Ge", "Si", "Si"], "positions_A": [[0.003, -0.0, 0.67], [1.978, 0.0, 1.993], [1.978, 1.975, 3.317], [0.004, 1.975, 4.646], [0.001, 0.0, 5.981], [1.978, 0.0, 7.309], [1.978, 1.978, 8.637], [0.003, 1.974, 9.972], [-0.0, 3.957, 0.664], [1.978, 3.957, 1.992], [1.978, 5.939, 3.317], [0.004, 5.939, 4.646], [0.025, 3.957, 5.96], [1.978, 3.957, 7.308], [1.978, 5.936, 8.637], [0.003, 5.939, 9.972], [3.954, -0.0, 0.67], [5.935, -0.0, 1.994], [5.935, 1.979, 3.323], [3.953, 1.975, 4.646], [3.956, 0.0, 5.981], [5.935, -0.0, 7.31], [5.935, 1.954, 8.658], [3.954, 1.974, 9.972], [3.957, 3.957, 0.664], [5.935, 3.957, 1.993], [5.935, 5.935, 3.323], [3.953, 5.939, 4.646], [3.932, 3.957, 5.96], [5.935, 3.957, 7.309], [5.935, 5.96, 8.658], [3.954, 5.939, 9.972]]}}, "superlattice_before_relaxing": {"cell_A": [[7.914, 0.0, 0.0], [0.0, 7.914, 0.0], [0.0, 0.0, 32.514]], "symbols": ["Si", "Si", "Ge", "Ge", "Ge", "Si", "Si", "Ge", "Ge", "Ge", "Ge", "Ge", "Ge", "Si", "Ge", "Ge", "Si", "Ge", "Si", "Ge", "Ge", "Si", "Ge", "Si", "Si", "Ge", "Ge", "Si", "Ge", "Ge", "Si", "Si", "Si", "Si", "Ge", "Ge", "Ge", "Ge", "Ge", "Ge", "Si", "Ge", "Si", "Ge", "Si", "Ge", "Ge", "Si", "Si", "Si", "Si", "Si", "Si", "Si", "Si", "Si", "Si", "Si", "Si", "Si", "Si", "Si", "Si", "Si", "Si", "Si", "Si", "Si", "Si", "Si", "Si", "Si", "Si", "Si", "Si", "Si", "Si", "Ge", "Si", "Si", "Si", "Si", "Si", "Si", "Si", "Si", "Si", "Si", "Si", "Si", "Si", "Si", "Si", "Si", "Si", "Si"], "positions_A": [[0.025, 7.914, 0.704], [1.99, 7.907, 2.016], [1.986, 1.945, 3.412], [7.891, 1.969, 4.816], [7.91, 0.004, 6.277], [1.995, 0.024, 7.62], [2.015, 1.974, 8.964], [0.035, 1.944, 10.342], [7.909, 3.957, 0.678], [2.015, 3.966, 2.038], [2.013, 5.972, 3.434], [0.014, 5.944, 4.842], [0.027, 3.951, 6.246], [1.991, 3.932, 7.624], [2.008, 5.939, 8.968], [7.891, 5.97, 10.348], [3.932, 0.004, 0.658], [5.925, 0.026, 2.038], [5.927, 1.973, 3.439], [3.98, 1.965, 4.821], [3.96, 7.889, 6.24], [5.918, 7.886, 7.627], [5.901, 1.945, 8.992], [3.925, 1.972, 10.364], [3.96, 3.954, 0.633], [5.896, 3.93, 2.061], [5.904, 5.94, 3.464], [3.946, 5.947, 4.843], [3.93, 3.978, 6.21], [5.923, 3.987, 7.631], [5.905, 5.969, 8.998], [3.976, 5.944, 10.369], [0.025, 7.914, 11.749], [1.99, 7.907, 13.061], [1.986, 1.945, 14.457], [7.891, 1.969, 15.861], [7.909, 3.957, 11.723], [2.015, 3.966, 13.082], [2.013, 5.972, 14.479], [0.014, 5.944, 15.887], [3.932, 0.004, 11.703], [5.925, 0.026, 13.083], [5.927, 1.973, 14.484], [3.98, 1.965, 15.866], [3.96, 3.954, 11.678], [5.896, 3.93, 13.106], [5.904, 5.94, 14.509], [3.946, 5.947, 15.888], [0.003, 0.0, 17.237], [1.978, 0.0, 18.561], [1.978, 1.975, 19.884], [0.004, 1.975, 21.214], [0.001, 0.0, 22.548], [1.978, 0.0, 23.876], [1.978, 1.978, 25.205], [0.003, 1.974, 26.539], [7.914, 3.957, 17.231], [1.978, 3.957, 18.56], [1.978, 5.939, 19.884], [0.004, 5.939, 21.214], [0.025, 3.957, 22.527], [1.978, 3.957, 23.875], [1.978, 5.936, 25.205], [0.003, 5.939, 26.539], [3.954, 0.0, 17.237], [5.935, 0.0, 18.562], [5.935, 1.979, 19.89], [3.953, 1.975, 21.214], [3.956, 0.0, 22.548], [5.935, 0.0, 23.877], [5.935, 1.954, 25.225], [3.954, 1.974, 26.539], [3.957, 3.957, 17.231], [5.935, 3.957, 18.561], [5.935, 5.935, 19.89], [3.953, 5.939, 21.214], [3.932, 3.957, 22.527], [5.935, 3.957, 23.876], [5.935, 5.96, 25.225], [3.954, 5.939, 26.539], [0.003, 0.0, 27.868], [1.978, 0.0, 29.192], [1.978, 1.975, 30.515], [0.004, 1.975, 31.845], [7.914, 3.957, 27.862], [1.978, 3.957, 29.191], [1.978, 5.939, 30.515], [0.004, 5.939, 31.845], [3.954, 0.0, 27.869], [5.935, 0.0, 29.193], [5.935, 1.979, 30.521], [3.953, 1.975, 31.845], [3.957, 3.957, 27.862], [5.935, 3.957, 29.192], [5.935, 5.935, 30.521], [3.953, 5.939, 31.845]]}, "superlattice_after_relaxing": {"cell_A": [[7.914, 0.0, 0.0], [0.0, 7.914, 0.0], [0.0, 0.0, 32.514]], "symbols": ["Si", "Si", "Ge", "Ge", "Ge", "Si", "Si", "Ge", "Ge", "Ge", "Ge", "Ge", "Ge", "Si", "Ge", "Ge", "Si", "Ge", "Si", "Ge", "Ge", "Si", "Ge", "Si", "Si", "Ge", "Ge", "Si", "Ge", "Ge", "Si", "Si", "Si", "Si", "Ge", "Ge", "Ge", "Ge", "Ge", "Ge", "Si", "Ge", "Si", "Ge", "Si", "Ge", "Ge", "Si", "Si", "Si", "Si", "Si", "Si", "Si", "Si", "Si", "Si", "Si", "Si", "Si", "Si", "Si", "Si", "Si", "Si", "Si", "Si", "Si", "Si", "Si", "Si", "Si", "Si", "Si", "Si", "Si", "Si", "Ge", "Si", "Si", "Si", "Si", "Si", "Si", "Si", "Si", "Si", "Si", "Si", "Si", "Si", "Si", "Si", "Si", "Si", "Si"], "positions_A": [[0.018, 7.912, 0.67], [1.981, 7.912, 2.0], [1.982, 1.941, 3.408], [7.889, 1.968, 4.817], [7.91, 0.004, 6.279], [1.996, 0.025, 7.62], [2.015, 1.974, 8.964], [0.036, 1.944, 10.343], [7.908, 3.958, 0.653], [2.008, 3.961, 2.034], [2.01, 5.975, 3.423], [0.016, 5.945, 4.841], [0.028, 3.952, 6.247], [1.992, 3.931, 7.624], [2.009, 5.939, 8.969], [7.891, 5.972, 10.35], [3.938, 0.004, 0.663], [5.932, 0.021, 2.034], [5.931, 1.972, 3.432], [3.981, 1.965, 4.814], [3.959, 7.89, 6.238], [5.917, 7.885, 7.628], [5.9, 1.944, 8.993], [3.923, 1.971, 10.364], [3.961, 3.953, 0.646], [5.903, 3.936, 2.06], [5.906, 5.941, 3.466], [3.943, 5.948, 4.837], [3.928, 3.979, 6.207], [5.922, 3.988, 7.632], [5.904, 5.97, 8.999], [3.976, 5.945, 10.369], [0.027, 7.915, 11.753], [1.992, 7.906, 13.07], [1.99, 1.95, 14.458], [7.891, 1.974, 15.864], [7.909, 3.957, 11.725], [2.018, 3.969, 13.082], [2.018, 5.967, 14.491], [0.003, 5.939, 15.888], [3.929, 0.004, 11.703], [5.922, 0.029, 13.081], [5.924, 1.973, 14.486], [3.98, 1.968, 15.884], [3.96, 3.954, 11.675], [5.893, 3.929, 13.105], [5.899, 5.942, 14.502], [3.957, 5.945, 15.906], [-0.006, 0.004, 17.252], [1.979, 0.002, 18.558], [1.981, 1.974, 19.886], [0.004, 1.976, 21.213], [0.001, 0.001, 22.549], [1.978, 0.0, 23.878], [1.978, 1.978, 25.205], [0.004, 1.975, 26.54], [7.915, 3.953, 17.245], [1.981, 3.955, 18.561], [1.978, 5.939, 19.883], [0.006, 5.938, 21.217], [0.026, 3.956, 22.529], [1.978, 3.956, 23.876], [1.978, 5.935, 25.205], [0.004, 5.939, 26.539], [3.963, -0.02, 17.249], [5.935, -0.004, 18.577], [5.934, 1.981, 19.892], [3.953, 1.975, 21.216], [3.956, -0.0, 22.55], [5.936, -0.0, 23.878], [5.936, 1.953, 25.226], [3.953, 1.976, 26.538], [3.956, 3.976, 17.232], [5.933, 3.961, 18.563], [5.937, 5.932, 19.899], [3.951, 5.938, 21.215], [3.931, 3.957, 22.529], [5.936, 3.957, 23.877], [5.936, 5.96, 25.226], [3.954, 5.938, 26.538], [0.006, -0.001, 27.868], [1.981, -0.002, 29.193], [1.98, 1.977, 30.512], [0.003, 1.952, 31.832], [7.913, 3.957, 27.864], [1.978, 3.958, 29.19], [1.981, 5.937, 30.519], [-0.003, 5.961, 31.831], [3.951, -0.0, 27.863], [5.933, 0.0, 29.181], [5.935, 1.969, 30.516], [3.954, 1.975, 31.842], [3.959, 3.957, 27.864], [5.936, 3.956, 29.196], [5.933, 5.944, 30.513], [3.96, 5.939, 31.85]]}, "run_times": ["r²SCAN+rVV10 relaxation of a strained layer in VASP, 2 runs (32 atoms): 512 to 1,077 s each on 16 vCPUs (AMD EPYC).", "r²SCAN and HSE06 levels of a strained layer in VASP, 2 runs (32 atoms): 498 to 2,513 s each on 16 vCPUs (AMD EPYC).", "r²SCAN levels of a strained layer, without and with spin–orbit coupling, in VASP, 2 runs (32 atoms): 168 to 835 s each on 16 vCPUs (AMD EPYC).", "r²SCAN relaxation of the superlattice in VASP (96 atoms): 784 s on 60 vCPUs (AMD EPYC)."]}